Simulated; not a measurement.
{"formula": "Rb2NaInAs2", "space_group": "Ibam", "property": "orbital make-up of the electronic states", "method": {"name": "r²SCAN+rVV10, with Löwdin's projections of the states", "program": "our DFT code", "known_error": "In our tests on 61 crystals, our DFT code and VASP agreed within 0.05 eV on a centre and 1 point on a share nine times in ten, but another choice of orbitals often changes a share by 10 to 60% of itself, and typically moves a centre by 0.1 eV, or by 0.3 for an early metal's d and 0.7 for a metal's p."}, "notes": ["Our DFT code projects the states on free atoms' orbitals, made orthogonal by Löwdin's method, and our own script averages over energy, so counts and shares are approximate.", "A shell's centre is the mean energy of the middle 80% of its filled states, over all its element's atoms, and its marks are the means around their 10% and 90% points. Its count includes its share of the bonds, so a formally empty shell has one too.", "Energies are from the valence-band top, and states are counted down to −17 eV. A shell may have gaps between its marks, so its centre is a mean and needn't be a level. Weight in a distant band can pull a mark far out, and the centre too.", "The shares of the highest filled and the lowest empty state are means over any states that are degenerate with them. Those within 0.3 eV can differ, since a flatter band nearby can outweigh that state.", "These states are calculated without spin–orbit coupling, which would split In 5p and Rb 4p."], "caution": "Some of these results are doubtful; see the notes after them.", "values": {"filled_shells": {"Rb 4p": {"electrons_per_atom": 6.0, "centre_eV": -11.95, "lower_mark_eV": -12.1, "upper_mark_eV": -11.8}, "In 5s": {"electrons_per_atom": 1.1, "centre_eV": -5.38, "lower_mark_eV": -10.4, "upper_mark_eV": -4.3}, "In 5p": {"electrons_per_atom": 1.8, "centre_eV": null, "lower_mark_eV": null, "upper_mark_eV": -1.2}, "As 4s": {"electrons_per_atom": 1.7, "centre_eV": -9.51, "lower_mark_eV": -10.6, "upper_mark_eV": -6.4}, "As 4p": {"electrons_per_atom": 4.3, "centre_eV": -1.27, "lower_mark_eV": -3.7, "upper_mark_eV": -0.3}}, "shares_within_0.3_eV_of_the_valence_band_top_percent": {"As 4p": 94, "In 5p": 1, "the rest": 5}, "shares_within_0.3_eV_of_the_conduction_band_bottom_percent": {"As 4s": 25, "As 4p": 17, "In 5s": 5, "the rest": 53}, "shares_of_the_highest_filled_state_percent": {"As 4p": 96, "the rest": 4}, "shares_of_the_lowest_empty_state_percent": {"As 4s": 28, "As 4p": 8, "In 5s": 5, "the rest": 59}}, "structure": {"cell": {"a": 6.847, "b": 15.726, "c": 6.816}, "sites": [["Rb", "8j", 0.2345, 0.1748, 0], ["Na", "4a", 0, 0, 0.25], ["In", "4b", 0.5, 0, 0.25], ["As", "8j", 0.2178, 0.4034, 0]], "relaxed_in": "r²SCAN+rVV10", "starting_structure": "a calculated one, made by putting other elements into a structure from the Materials Project or the Crystallography Open Database and relaxing it with the learned potential PET-OMat"}, "ground_state": {"method": "r²SCAN+rVV10", "program": "our DFT code", "energy_above_hull_meV_per_atom": 0, "magnetic_order": "none"}, "notes_on_the_results": {"notes": ["Part of In 5p lies far down, among the s bands, which pull its lower mark down to −10.1 eV, and can pull its centre too, which comes out at −4.03 eV, so neither is given as a value.", "The highest energy at which Rb 4p holds most of the states is −11.78 eV, and the next band begins 1.15 eV above that.", "The rest of the states lies in shells that aren't named, such as most elements' outer s, or in no orbital, as between the atoms. At the conduction-band bottom it is so large that the named shells are a poor description. Most metals' empty p shells aren't projected on, so their neighbours' counts and shares take in part of that weight.", "The remaining notes are on the crystal's structure and ground state.", "At its size, the gap in r²SCAN+rVV10 is typically 20 to 40% too narrow, by our tests, and can be under half the real one."]}, "run_times": {"this_property": ["Our DFT code, r²SCAN+rVV10 single point with density of states (12 atoms, 4×4×4 k-mesh, 9×9×9 k-mesh for the density of states): 50 s on 16 vCPUs (Intel Xeon)."]}}